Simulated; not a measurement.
{"formula": "HoMnO3", "space_group": "P6_3cm", "property": "relaxed structure and formation energy", "method": {"name": "r²SCAN+U (U = 1.7 eV on Mn)", "program": "our DFT code", "known_error": "On oxides and halides with a U in our tests, it missed measured formation enthalpies by 0.03 eV per atom and volumes by 1% on average. Its competing phases and elements may have used any of our builds. Put on one zero, their energies agreed within 0.13 meV per atom in nine of ten, but about one magnetic run in fifty ended in another state."}, "notes": ["A learned potential took the relaxation's first steps, and DFT finished it. No distortion of lower symmetry was looked for, except any that an order of spins or orbitals brings, so the crystal may be unstable against one.", "The hull is built from a list of measured and predicted phases of these elements, in the same method. Most of those were relaxed by a learned potential and then loosely by DFT, which in a few left the potential's cell as it was.", "The energies of the metals with a U, and of O₂, F₂ and Cl₂, each have a shift that is fitted to measured formation enthalpies.", "A label such as Ho1 counts that element's sites, in the structure's order.", "The formation energy is relative to hcp Ho (taken without spin, though weak 5d moments would lower that metal by about 20 meV per atom in r²SCAN with 4f frozen), Mn's fitted energy and O₂'s fitted energy.", "Ho is calculated as trivalent, with its 4f electrons held in the core, so their moment and levels are left out. Its PAW file is pslibrary's, regenerated with an added f projector that was set by agreement with VASP.", "Holding 4f in the core leaves false steps in formation energy from one lanthanide to the next. In our tests against measurement, and relative to La₂O₃, the sesquioxides in plain r²SCAN are bound too weakly by 0.4 eV for each Pr, 0.25 for Nd and 0.1 for Sm, and too strongly by up to 0.1 for Tb to Er and 0.2 for Tm. Gd's and Lu's, with 4f in the valence, are 0.15 and 0.2 too weak on that scale. The steps are smaller in alloys. The energy above the hull mostly cancels these steps. A frozen 4f shell overstates the lanthanides' contraction. In our r²SCAN tests against measured cells, insulators' volumes were typically 2% too large with Pr or Nd and 1 to 2% too small with Dy to Tm, against 0.5% too large with Y, La or Lu.", "In our tests on oxides, the gap in r²SCAN with a U missed measured ones by 0.5 eV on average, and was about as often too wide as too narrow.", "r²SCAN+U can choose the wrong magnetic order, or give one to a crystal that really has none."], "caution": "Some of these results are doubtful; see the notes after them.", "values": {"formation_energy_eV_per_atom": -3.091, "energy_above_hull_meV_per_atom": 0, "band_gap_eV": 1.32, "gap_is_direct": true, "least_direct_gap_eV": 1.32, "density_g_per_cm3": 7.25, "volume_Å3_per_atom": 12.27, "magnetic_order_without_4f_moments": "ferrimagnetic", "kind_of_order_is_decided_in_this_method": false, "net_moment_without_4f_moments_μB_per_formula_unit": 1.33, "dimensions_of_bonding": 3, "is_polar": true, "nearest_neighbours_Å": {"Mn–O": 1.87, "Ho–O": 2.26}, "neighbours": {"Ho1 and Ho2": "7 O at 2.26 to 2.39 Å", "Mn": "5 O (1 at 1.87, 1 at 1.88 and 3 at 2.05 Å) [MnO₅ trigonal bipyramid]", "O1 and O2": "3 Mn at 2.05 Å and 1 Ho at 2.28 to 2.39 Å", "O3 and O4": "1 Mn at 1.87 to 1.88 Å and 3 Ho at 2.26 to 2.31 Å"}, "shortest_distances_of_other_pairs_Å": {"Ho–Mn": 3.27, "Mn–Mn": 3.52, "Ho–Ho": 3.52}, "lowest_mixture_of_other_formulas": [{"formula": "Ho2O3", "space_group": "Ia-3", "share_of_atoms": 0.4, "formation_energy_eV_per_atom": -4.035, "structure_is_from": "the Materials Project"}, {"formula": "HoMn2O5", "space_group": "Pbam", "share_of_atoms": 0.32, "formation_energy_eV_per_atom": -2.697, "structure_is_from": "the Materials Project"}, {"formula": "Mn3O4", "space_group": "I4_1/amd", "share_of_atoms": 0.28, "formation_energy_eV_per_atom": -2.061}], "energy_above_that_mixture_meV_per_atom": -37}, "measured": ["Measured at an unlisted temperature: a = 6.141 Å and c = 11.412 Å (Muñoz et al., Chemistry of Materials 13, 1497, 2001; COD 4002323). The relaxed volume is 1.2% smaller. In the measured cell, the relaxed fractional coordinates put every atom within 0.08 Å of its measured place.", "The measured magnetic order of its Mn atoms is antiferromagnetic, with the Mn moments at 120° in each layer, by neutron diffraction, on a single crystal, at low temperature (Vajk et al., arXiv:cond-mat/0502006, 2005).", "The measured magnetic order of its Ho atoms is antiferromagnetic, at low temperature (quoted by Meier et al., arXiv:1208.1316, 2012). The calculation holds the 4f electrons of Ho in the core, and so leaves out their moments.", "The measured ordered moment of its Mn atoms is about 3.1 μB, at 2 K, by neutron diffraction, on a powder (Chatterji et al., arXiv:1212.4342, 2012).", "The measured Néel temperature of its Mn atoms is about 72 K, by neutron diffraction, on a single crystal (Vajk et al., arXiv:cond-mat/0502006, 2005).", "The measured direction of the moments of its Mn atoms is in the basal plane (quoted by Lewtas et al., arXiv:0908.3782, 2009).", "The measured heat capacity is 21.14 J/(K·mol of atoms), at 298 K, from a fit to calorimetric data (assessed by Denisova et al., 2016).", "The measured highest Raman-active phonon that isn't an LO mode is 685 cm⁻¹, at 300 K, by Raman scattering, on a single crystal (Litvinchuk et al., arXiv:cond-mat/0310502, 2003).", "The measured spontaneous polarisation is about 5.6 μC/cm², along c (quoted by Lewtas et al., arXiv:0908.3782, 2009).", "A real order can be non-collinear, or repeat over a longer distance than any of the few arrangements that are calculated.", "An ordered moment that is measured by neutrons includes the orbital part, and in an antiferromagnet is lowered by zero-point fluctuations of the spins, while a calculated one is the spin within a sphere.", "Measured: optical gap 1.35 eV (powder, absorption edge)."], "structure": {"cell": {"a": 6.103, "c": 11.412}, "sites": [["Ho", "2a", 0, 0, 0], ["Ho", "4b", "1/3", "2/3", 0.0455], ["Mn", "6c", 0.3336, 0, 0.2759], ["O", "2a", 0, 0, 0.3001], ["O", "4b", "1/3", "2/3", 0.2553], ["O", "6c", 0.3054, 0, 0.1122], ["O", "6c", 0.3606, 0, 0.4394]], "relaxed_in": "r²SCAN+U (U = 1.7 eV on Mn)", "before_relaxation": {"source": "a measured one from the Crystallography Open Database", "space_group": "P6_3cm", "cell": {"a": 6.141, "c": 11.412}, "sites": [["Ho", "2a", 0, 0, 0], ["Ho", "4b", "1/3", "2/3", 0.0425], ["Mn", "6c", 0.3224, 0, 0.2731], ["O", "2a", 0, 0, 0.2968], ["O", "4b", "1/3", "2/3", 0.2561], ["O", "6c", 0.3054, 0, 0.1131], ["O", "6c", 0.3567, 0, 0.4405]]}}, "notes_on_the_results": {"notes": ["Through its 7 O, each Ho shares edges with 6 Ho and 3 Mn, and corners with 3 Mn. Through its 5 O, Mn shares edges with 3 Ho, and corners with 3 Ho and 6 Mn (Mn–O–Mn 118 to 119°).", "Another structure of this formula, one from the Materials Project in space group Pnma, lies 11 meV per atom above the crystal.", "The relaxed crystal is itself among the listed phases, one from the Materials Project, and the Materials Project or the COD lists a sample in its space group.", "The magnetic order is undecided, since the lowest states are too close to rank with confidence.", "The gap depends on the order: in r²SCAN+U and on the same k-points, another state, with opposed spins and no net moment, has a gap that is 0.06 eV wider.", "Occupations of the d shells' natural orbitals, out of 1 for each spin, with U = 1.7 eV on Mn: Mn, majority 1.00 × 2, 0.99 × 2, 0.46 and minority 0.26, 0.10 × 2, 0.09 × 2.", "The electrons with a U may settle in several states, and this is the lowest that a search found in this cell.", "The band gap is direct, at Γ. Both edges of the gap belong to the majority spin."]}, "run_times": {"relaxation_and_ground_state": ["The learned potential PET-OMat, first guess at the structure, which DFT may not use (30 atoms): 8 s on 4 vCPUs (AMD EPYC).", "Our DFT code, r²SCAN+U single point, 4 runs (30 atoms, spin-polarised): from 22 s (18 k-points, light settings) to 41 s (32 k-points) on 4 vCPUs, summing to 2.1 min.", "Our DFT code, r²SCAN+U single point, 8 runs (spin-polarised): from 11 s (30 atoms, 108 k-points, light settings) to 2.1 min (60 atoms, 160 k-points) on 16 vCPUs, summing to 10 min.", "Our DFT code, r²SCAN+U search for the lowest filling of the orbitals, 2 runs (30 atoms, spin-polarised, light settings): 39 s (12 k-points) and 1.8 min (18 k-points) on 4 vCPUs (Intel Xeon).", "Our DFT code, r²SCAN+U relaxation, 3 runs (spin-polarised, 5 steps): from 22 s (30 atoms, 32 k-points) to 2.5 min (60 atoms, 16 k-points) on 16 vCPUs (AMD EPYC), summing to 3.6 min.", "Our DFT code, r²SCAN+U single point, 11 runs (spin-polarised): from 18 s (30 atoms, 108 k-points, light settings) to 3.8 min (30 atoms, 320 k-points) on 16 vCPUs (AMD EPYC), summing to 10 min.", "Our DFT code, r²SCAN+U relaxation (30 atoms, 32 k-points, spin-polarised, 5 steps): 42 s on 16 vCPUs (AMD EPYC).", "Our DFT code, r²SCAN+U single point with band energies, 2 runs (30 atoms, 320 k-points, spin-polarised): 2.2 min (bands at 5 k-points) and 2.9 min (bands at 51 k-points) on 16 vCPUs (Intel Xeon).", "Together these used 8.2 vCPU-hours."]}}